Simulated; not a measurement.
{"formula": "SrFeN2", "space_group": "P-1", "property": "magnetic ground state among collinear orders", "method": {"name": "r²SCAN", "program": "dft", "known_error": "On insulators without a U in our tests, it told rightly whether a magnet has a net moment or is an antiferromagnet in 124 of 135, missed measured ordered moments by 0.4 μB on average, and gave an order to 9 of 22 that really have none. Its competing phases and elements may have used any of our builds. Put on one zero, their energies agreed within 0.13 meV per atom in nine of ten, but about one magnetic run in fifty ended in another state."}, "notes": ["The moments are spins alone, and a site's is that within a sphere whose radius is about 0.4 of its atom's shortest bond.", "A label such as Fe2 counts that element's sites, in the structure's order."], "caution": "Some of these results are doubtful; see the notes after them.", "structure": {"cell": {"a": 5.58, "b": 6.157, "c": 7.305, "alpha": 91.65, "beta": 90.92, "gamma": 113.63}, "sites": [["Sr", "2i", 0.1738, 0.3403, 0.4412], ["Sr", "2i", 0.3236, 0.6635, 0.9222], ["Fe", "2i", 0.0629, 0.1278, 0.8668], ["Fe", "2i", 0.4394, 0.8879, 0.3557], ["N", "2i", 0.0867, 0.1961, 0.1051], ["N", "2i", 0.096, 0.7209, 0.2527], ["N", "2i", 0.3739, 0.2508, 0.7774], ["N", "2i", 0.4093, 0.7813, 0.5951]], "relaxed_in": "r²SCAN", "starting_structure": "a calculated one, made by putting other elements into a structure from the Materials Project or the Crystallography Open Database and relaxing it with the learned potential PET-OMat"}, "values": {"magnetic_order": "antiferromagnetic", "kind_of_order_is_decided_in_this_method": true, "net_moment_μB_per_formula_unit": 0.0, "site_moments_μB": {"Fe2": [2.79, -2.79], "Fe1": [1.53, -1.53], "N2": [0.05, -0.05]}, "list_of_orders": [{"order": "spins opposed in all of the Fe–Fe pairs at 2.44 Å, all at 3.23 Å and none at 5.51 Å", "energy_meV_per_magnetic_atom": -220}, {"order": "spins opposed in all of the Fe–Fe pairs at 2.44 Å, all at 3.23 Å and all at 5.51 Å", "energy_meV_per_magnetic_atom": -214}, {"order": "the ground state's order (spins opposed in all of the Fe–Fe pairs at 2.44 Å, half at 3.23 Å and half at 5.51 Å)", "energy_meV_per_magnetic_atom": -191}, {"order": "spins opposed in all of the Fe–Fe pairs at 2.44 Å, none at 3.23 Å and all at 5.51 Å", "energy_meV_per_magnetic_atom": -152}, {"order": "parallel spins", "energy_meV_per_magnetic_atom": 0}]}, "ground_state": {"method": "r²SCAN", "program": "dft", "energy_above_hull_meV_per_atom": 36}, "notes_on_the_results": {"notes": ["By their coarse meshes of k-points, the list's energies can be several meV off.", "The crystal's relaxation began in space group Cmce with 16 atoms in the primitive cell, and didn't keep that symmetry.", "Spins are opposed in all of the Fe2–Fe2 pairs at 2.42 Å and in all of the Fe1–Fe1 pairs at 2.47 Å.", "This is the lowest state found from 27 collinear starts. The list's distances and energies, per Fe, are from rougher runs with fewer k-points, on one structure from earlier in the search, far from the final one. With the two compared states relaxed and with the full k-points, this state lies 231 meV per Fe below parallel spins. The order that is lowest in the list ends 13.5 meV per Fe above this one. The list leaves out further states, from −128 up.", "Without a U, the gap in r²SCAN of a compound with moments on an open d shell can be several times too narrow."]}}